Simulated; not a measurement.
{"formula": "PbOsF7", "space_group": "P-1", "property": "relaxed structure and formation energy", "method": {"name": "r²SCAN+rVV10", "program": "dft", "known_error": "On crystals of molecules or chains in our tests, it missed measured formation enthalpies by 0.07 eV per atom and volumes by 3% on average; but in 131 F-rich crystals, r²SCAN+rVV10, mostly without a U, made every volume smaller than the measured one, by 6% on average. Its competing phases and elements may have used any of our builds. Put on one zero, their energies agreed within 0.13 meV per atom in nine of ten, but about one magnetic run in fifty ended in another state."}, "notes": ["A learned potential took the relaxation's first steps, and DFT finished it. No distortion of lower symmetry was looked for, except any that an order of spins or orbitals brings, so the crystal may be unstable against one.", "The values with spin–orbit coupling rest on a further run, with no atom moved and the spins started along c. All the others leave it out. In our tests on four compounds of Pb, formation energies lay 0.12 eV per atom below measured enthalpies on average without the coupling, and 0.03 below with it.", "The hull is built from a list of measured and predicted phases of these elements, in the same method. Most of those were relaxed by a learned potential and then loosely by DFT, which in a few left the potential's cell as it was.", "In our tests the cohesive energies of 22 transition metals missed by 0.4 eV per atom on average, and a compound carries its elements' errors in proportion.", "Without spin–orbit coupling, which lowers free atoms of Tl, Pb, Bi and Po, the cohesive energy is too high.", "A label such as F1 counts that element's sites, in the structure's order.", "The formation energy is relative to fcc Pb, hcp Os and F₂ molecules.", "Our list of phases has no other structure of this formula, so none was compared.", "Its gap is called direct or indirect in the zone of the magnetic cell, which is twice as large as the crystal's primitive cell and folds its bands.", "Without a U, the gap in r²SCAN+rVV10 of a compound with moments on an open d shell can be several times too narrow.", "With spin–orbit coupling a gap in r²SCAN+rVV10 is usually too narrow, so it needn't be nearer the real one than the gap without.", "The magnetic orders were compared without spin–orbit coupling, which is strong on Os, and can change which is lowest.", "r²SCAN+rVV10 can choose the wrong magnetic order, or give one to a crystal that really has none."], "caution": "Some of these results are doubtful; see the notes after them.", "values": {"formation_energy_eV_per_atom": -2.266, "energy_above_hull_meV_per_atom": 0, "cohesive_energy_eV_per_atom": 4.26, "band_gap_eV": 2.08, "gap_is_direct": false, "least_direct_gap_eV": 2.12, "density_g_per_cm3": 7.35, "volume_Å3_per_atom": 13.32, "magnetic_order": "antiferromagnetic", "kind_of_order_is_decided_in_this_method": true, "net_moment_μB_per_formula_unit": 0.0, "formation_energy_with_spin_orbit_eV_per_atom": -2.226, "band_gap_with_spin_orbit_eV": 1.75, "dimensions_of_bonding": 1, "is_polar": false, "nearest_neighbours_Å": {"Os–F": 1.88, "Pb–F": 2.29}, "neighbours": {"Pb": "10 F at 2.29 to 3.09 Å [1 more F at 3.19 Å]", "Os": "6 F (3 at 1.88, 2 at 1.89 and 1 at 1.90 Å) [OsF₆ octahedron]", "F1 and F6": "1 Os at 1.88 Å", "F2, F5 and F7": "1 Os at 1.88 to 1.90 Å and 1 Pb at 2.58 to 2.78 Å (Os–F–Pb 133 to 149°)", "F3": "1 Os at 1.89 Å and 1 Pb at 2.90 Å (Os–F–Pb 126°)", "F4": "3 Pb (1 at 2.29, 1 at 2.45 and 1 at 2.53 Å)"}, "shortest_distances_of_other_pairs_Å": {"Pb–Pb": 3.89, "Pb–Os": 3.96}, "lowest_mixture_of_other_formulas": [{"formula": "OsF5", "space_group": "P2_1/c", "share_of_atoms": 0.667, "formation_energy_eV_per_atom": -1.945, "structure_is_from": "the Materials Project"}, {"formula": "PbF2", "space_group": "Pnma", "share_of_atoms": 0.333, "formation_energy_eV_per_atom": -2.591, "structure_is_from": "the Materials Project"}], "energy_above_that_mixture_meV_per_atom": -106}, "structure": {"cell": {"a": 4.656, "b": 7.334, "c": 7.517, "alpha": 106.6, "beta": 102.21, "gamma": 90.44}, "sites": [["Pb", "2i", 0.1701, 0.3519, 0.2938], ["Os", "2i", 0.3509, 0.1847, 0.7826], ["F", "2i", 0.0492, 0.0571, 0.842], ["F", "2i", 0.1118, 0.1844, 0.5444], ["F", "2i", 0.2116, 0.4208, 0.9002], ["F", "2i", 0.2815, 0.5642, 0.5924], ["F", "2i", 0.3447, 0.6852, 0.2747], ["F", "2i", 0.4153, 0.8037, 0.9764], ["F", "2i", 0.4829, 0.9472, 0.6689]], "relaxed_in": "r²SCAN+rVV10", "before_relaxation": {"source": "a guess, made by putting other elements into another crystal's structure, and relaxing or resizing it with learned potentials", "space_group": "P-1", "cell": {"a": 4.703, "b": 7.369, "c": 7.636, "alpha": 105.96, "beta": 101.26, "gamma": 90.68}, "sites": [["Pb", "2i", 0.1734, 0.347, 0.303], ["Os", "2i", 0.3437, 0.1914, 0.7876], ["F", "2i", 0.0467, 0.0561, 0.842], ["F", "2i", 0.1225, 0.1835, 0.5466], ["F", "2i", 0.1911, 0.4217, 0.892], ["F", "2i", 0.2803, 0.5703, 0.5856], ["F", "2i", 0.3584, 0.6733, 0.2676], ["F", "2i", 0.4396, 0.7895, 0.9698], ["F", "2i", 0.4886, 0.9595, 0.683]]}}, "notes_on_the_results": {"notes": ["Through its 10 F, Pb shares edges with 4 Pb, and corners with 7 Os. Through its 6 F, Os shares corners with 7 Pb.", "The strongest bonds, judged by their lengths, form chains, and the shortest contact between those is F–F at 2.73 Å.", "Its band edges weren't searched for again with spin–orbit coupling, so its gap with that may be too wide."]}, "run_times": {"relaxation_and_ground_state": ["The learned potential PET-MAD, first guess at the structure, which DFT may not use (18 atoms): 16 s on 4 vCPUs (AMD EPYC).", "r²SCAN+rVV10 single point, 21 runs (spin-polarised): from 6 s (18 atoms, 48 k-points, light settings) to 14 s (36 atoms, 24 k-points, light settings) on 16 vCPUs, summing to 3.2 min.", "r²SCAN+rVV10 single point (18 atoms, 45 k-points, light settings): 8 s on 4 vCPUs (AMD EPYC).", "r²SCAN+rVV10 relaxation, 3 runs (spin-polarised): from 18 s (18 atoms, 45 k-points, 8 steps) to 34 s (36 atoms, 80 k-points, 2 steps) on 16 vCPUs (AMD EPYC), summing to 71 s.", "r²SCAN+rVV10 single point with band energies, 3 runs (36 atoms, spin-polarised): from 15 s (18 k-points, bands at 15 k-points) to 71 s (80 k-points, bands at 108 k-points) on 16 vCPUs (AMD EPYC), summing to 2.3 min.", "r²SCAN+rVV10+SOC single point with band energies (36 atoms, 18 k-points, bands at 15 k-points): 44 s on 16 vCPUs (AMD EPYC).", "Together these used 2.0 vCPU-hours."]}}